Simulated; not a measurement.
{"formula": "YCl3", "space_group": "C2/m", "property": "Seebeck coefficient against doping and temperature", "of": {"carriers": "holes"}, "method": {"name": "Boltzmann equation at a constant relaxation time, on r²SCAN's bands with spin–orbit coupling and without rVV10", "program": "The DFT code and BoltzTraP2 26.3.1", "known_error": "In our only tests with gaps over 1 eV in r²SCAN, on three oxides and TiCoSb, whose gaps reach 2.2 eV, it fell short of all 14 measured coefficients, typically by a third."}, "notes": ["BoltzTraP2 interpolated the bands from 184 k-points that symmetry leaves distinct, and misses further points near the edges by about 2 meV.", "Each mass is that of one parabolic band with as many holes and the same conductivity or Seebeck coefficient.", "The values without an axis are for grains of all orientations side by side. In so low a symmetry the axes are the conductivity's principal ones, which are found anew at each doping and temperature.", "While one sign of carrier conducts, the coefficient depends on how the relaxation time changes with energy, and not on its length. The second set of values has scattering in proportion to the density of states, which in doped crystals missed measurements by more, nearly always falling short, and sometimes had the wrong sign.", "Doping only moves the Fermi level in the static crystal's bands, which is crude at 10²¹ per cm³. Phonon drag and polarons are left out, and whether the crystal can be so doped or so heated isn't calculated.", "The remaining notes are on the crystal's structure and ground state.", "A real form can lie above another if it is made at high pressure or temperature. DFT can also misrank two forms, as r²SCAN puts rutile above anatase, and hcp Co above bcc.", "The gap of a halide in r²SCAN+rVV10 is typically 25 to 35% too narrow, by our tests."], "caution": "Some of these results are doubtful; see the notes after them.", "structure": {"cell": {"a": 6.855, "b": 11.826, "c": 6.332, "beta": 110.98}, "sites": [["Y", "4g", 0, 0.1663, 0], ["Cl", "4i", 0.22, 0, 0.2527], ["Cl", "8j", 0.2408, 0.178, 0.755]], "relaxed_in": "r²SCAN+rVV10", "starting_structure": "a measured one from the Crystallography Open Database"}, "values": {"net_doping_per_cm3": [1e+18, 1e+19, 1e+20, 1e+21], "seebeck_coefficient_microvolt_per_K": {"300 K": [618, 421, 230, 84], "600 K": [719, 521, 325, 145], "900 K": [782, 584, 387, 198]}, "seebeck_coefficient_with_scattering_by_density_of_states_microvolt_per_K": {"300 K": [552, 354, 165, 21], "600 K": [648, 449, 253, 73], "900 K": [710, 512, 314, 124]}, "seebeck_coefficient_by_axis_microvolt_per_K": {"best conducting": {"300 K": [610, 412, 221, 80], "600 K": [710, 512, 316, 138], "900 K": [772, 573, 376, 188]}, "second": {"300 K": [663, 465, 273, 102], "600 K": [748, 549, 351, 157], "900 K": [798, 600, 402, 208]}, "third": {"300 K": [615, 418, 224, 72], "600 K": [721, 523, 328, 157], "900 K": [807, 609, 412, 232]}}, "conductivity_over_relaxation_time_1e18_per_ohm_m_s": {"300 K": [0.014, 0.14, 1.3, 9.4], "600 K": [0.0087, 0.087, 0.85, 6.7], "900 K": [0.0056, 0.056, 0.55, 4.7]}, "conductivity_over_relaxation_time_by_axis_1e18_per_ohm_m_s": {"best conducting": {"300 K": [0.029, 0.29, 2.8, 18], "600 K": [0.018, 0.17, 1.7, 13], "900 K": [0.011, 0.11, 1.1, 8.9]}, "second": {"300 K": [0.0062, 0.062, 0.63, 6.4], "600 K": [0.0054, 0.054, 0.54, 4.7], "900 K": [0.0039, 0.039, 0.38, 3.4]}, "third": {"300 K": [0.0052, 0.052, 0.5, 3.2], "600 K": [0.0032, 0.032, 0.31, 2.4], "900 K": [0.0022, 0.022, 0.22, 1.9]}}, "fermi_level_below_the_valence_band_top_eV": {"300 K": [-0.12, -0.06, 0.0, 0.1], "600 K": [-0.32, -0.2, -0.08, 0.06], "900 K": [-0.55, -0.37, -0.19, 0.0]}, "conductivity_mass_in_electron_masses": {"300 K": [2.1, 2.1, 2.2, 3.0], "600 K": [3.2, 3.2, 3.3, 4.2], "900 K": [5.0, 5.0, 5.1, 5.9]}, "seebeck_mass_in_electron_masses": {"300 K": [2.6, 2.6, 2.7, 2.9], "600 K": [2.9, 2.9, 2.9, 2.9], "900 K": [3.1, 3.1, 3.1, 3.2]}, "highest_power_factor_over_relaxation_time_1e10_W_per_m_K2_s": {"300 K": 8.1, "600 K": 15, "900 K": 19}, "doping_at_that_power_factor_per_cm3": {"300 K": 3e+20, "600 K": 7e+20, "900 K": 1e+21}, "seebeck_coefficient_at_that_power_factor_microvolt_per_K": {"300 K": 146, "600 K": 175, "900 K": 198}, "gap_of_these_bands_eV": 5.04}, "ground_state": {"method": "r²SCAN+rVV10", "program": "dft", "energy_above_hull_meV_per_atom": 29, "magnetic_order": "none"}, "notes_on_the_results": {"notes": ["The bands have a gap of 5.04 eV, against a gap of 5.05 eV without spin–orbit coupling.", "Within 0.3 eV of their top, the valence bands have maxima at Γ (one valley), at the zone-boundary point k = (0, 1, 0.5) (one valley, 0.20 eV lower), at a point near k = (0.44, 0, −0.48) (2 valleys, 0.24 eV lower) and at Γ (one valley, 0.30 eV lower). Here k is in the reciprocal axes of the conventional cell. Valleys with a barrier of under 15 meV between them count as one.", "The highest power factor is sought among the dopings of 10¹⁷ to 10²¹ per cm³ that give the coefficient the carriers' own sign, and leave the Fermi level within 0.5 eV of the gap. At 900 K it is still rising at one of those limits.", "The remaining notes are on the crystal's structure and ground state.", "The crystal lies 29 meV per atom above another structure of this formula, one from our own calculations in space group Cmcm."]}, "run_times": {"this_property": ["r²SCAN single point, 2 runs (8 atoms): 6 s (36 k-points) and 11 s (180 k-points) on 4 vCPUs (AMD EPYC).", "r²SCAN single point with band energies, 2 runs (8 atoms, 36 k-points): 7 s (bands at 10 k-points) and 17 s (bands at 97 k-points) on 4 vCPUs (AMD EPYC).", "r²SCAN+SOC single point with band energies, 2 runs (8 atoms, 36 k-points): 12 s (bands at 55 k-points) and 25 s (bands at 169 k-points) on 16 vCPUs (AMD EPYC).", "BoltzTraP2, band interpolation and Boltzmann transport (8 atoms, 16 bands, 184 irreducible k-points): 6 s on 4 vCPUs (Intel Xeon).", "BoltzTraP2, band interpolation and search for valleys (8 atoms, 16 bands, 184 irreducible k-points): 2 s on 4 vCPUs (Intel Xeon).", "Together these used 13 vCPU-minutes."]}}